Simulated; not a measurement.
{"formula": "Na3TaSe2S2", "space_group": "Fmm2", "property": "effective masses", "method": {"name": "r²SCAN+rVV10 without spin–orbit coupling or phonons, as the bare bands' conductivity masses, averaged over each edge's carriers at 300 K", "program": "The DFT code and BoltzTraP2 26.3.1", "known_error": "In our tests against HSE06 with spin–orbit coupling, r²SCAN's mean masses were 8% off for the electrons of 12 semiconductors and 13% off for the holes of nine, which were mostly too light."}, "notes": ["A carrier's mass is the harmonic mean over directions.", "The distance to the next band is the least at one k-point, among the states within 0.1 eV of the edge.", "Spin–orbit coupling on its heavy atoms can change the masses markedly.", "Coordinates of k are in the reciprocal axes of the conventional cell.", "The remaining notes are on the crystal's structure and ground state.", "The gap in r²SCAN+rVV10 is typically 20 to 30% too narrow, by our tests."], "values": {"electron_mass_mₑ": 1.7, "electron_masses_by_direction_mₑ": {"along b": 0.9, "along a": 2.2, "along c": 4.1}, "electron_density_of_states_mass_mₑ": 2.3, "effective_density_of_conduction_states_at_300_K_per_cm3": 8.8e+19, "conduction_bottom_at": "zone-boundary point k = (0, 0, 1)", "distance_to_the_next_conduction_band_eV": 0.02, "hole_mass_mₑ": 0.81, "hole_masses_by_direction_mₑ": {"along c": 0.64, "along b": 0.64, "along a": 1.8}, "hole_density_of_states_mass_mₑ": 0.85, "effective_density_of_valence_states_at_300_K_per_cm3": 2e+19, "valence_top_at": "zone-boundary point k = (0, 0, 1)", "distance_to_the_next_valence_band_eV": 0.15}, "structure": {"cell": {"a": 9.432, "b": 10.893, "c": 7.479}, "sites": [["Na", "4a", 0, 0, 0], ["Na", "8b", 0.25, 0.25, 0.092], ["Ta", "4a", 0, 0, 0.5074], ["Se", "8c", 0, 0.1901, 0.3361], ["S", "8d", 0.1918, 0, 0.687]], "relaxed_in": "r²SCAN+rVV10", "starting_structure": "a calculated one, made by putting other elements into a structure from the Materials Project or the Crystallography Open Database and relaxing it with the learned potential PET-OMat"}, "ground_state": {"method": "r²SCAN+rVV10", "program": "dft", "energy_above_hull_meV_per_atom": 16, "magnetic_order": "none"}, "run_times": {"this_property": ["r²SCAN+rVV10 single point with band energies (8 atoms, 4×4×4 k-mesh, bands at 58 k-points): 17 s on 4 vCPUs (Intel Xeon).", "r²SCAN+rVV10 single point with band energies, 4 runs (8 atoms, 4×4×4 k-mesh): from 11 s (bands at 320 k-points) to 16 s (bands at 215 k-points) on 16 vCPUs, summing to 52 s.", "BoltzTraP2, band interpolation and Boltzmann transport (8 atoms, 5 bands, 462 irreducible k-points): 4 s on 4 vCPUs (AMD EPYC).", "Together these used 15 vCPU-minutes."]}}